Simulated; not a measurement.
{"formula": "Zn5Se4S", "space_group": "R3m", "property": "spontaneous polarisation and its reversal", "method": {"name": "r²SCAN, with a search for a non-polar structure from which the Berry phase could be followed, at 0 K", "program": "The DFT code, with our own scripts for that search", "known_error": "The error of these figures isn't known, since our tests against measurement counted no such run."}, "notes": ["Of three far references that were found, DFT was given only the one that a learned potential, PET-OMat, chose after relaxing each itself. No value here is the potential's.", "References were sought only in the crystal's primitive cell. An antipolar order that needs a larger cell wasn't tried, and could lie far lower, even below the crystal.", "The search can miss a real ferroelectric, as in our tests it did NaNO₂, which reverses by turning its groups.", "The remaining notes are on the crystal's structure and ground state.", "The gap in r²SCAN is typically 20 to 30% too narrow, by our tests."], "caution": "Some of these results are doubtful; see the notes after them.", "values": {"spontaneous_polarisation_μC_per_cm2": null, "switching_barrier_upper_bound_meV_per_atom": null, "polar_well_depth_upper_bound_meV_per_atom": null, "ideal_switching_field_upper_bound_MV_per_cm": null}, "structure": {"cell": {"a": 3.967, "c": 48.6}, "sites": [["Zn", "3a", 0, 0, 0], ["Zn", "3a", 0, 0, 0.1978], ["Zn", "3a", 0, 0, 0.3956], ["Zn", "3a", 0, 0, 0.5988], ["Zn", "3a", 0, 0, 0.7968], ["Se", "3a", 0, 0, 0.1474], ["Se", "3a", 0, 0, 0.5484], ["Se", "3a", 0, 0, 0.7464], ["Se", "3a", 0, 0, 0.9495], ["S", "3a", 0, 0, 0.3476]], "relaxed_in": "r²SCAN", "starting_structure": "a calculated one from the Materials Project"}, "ground_state": {"method": "r²SCAN", "program": "dft", "energy_above_hull_meV_per_atom": 8, "magnetic_order": "none"}, "notes_on_the_results": {"notes": ["Those differ slightly, which adds to the error of any difference between the runs, and can by itself fail a check.", "This run failed a check, so its figures are only in these notes, as calculated, and aren't given as values. The non-polar structure that was found is so distant that, without a firm path to it, it says little of the polar well.", "No polarisation or barrier is given. The reference is a non-polar structure halfway to the reversed crystal, but on the way to it the gap closes, or falls under 0.15 eV, in r²SCAN (whose gaps are usually too narrow). Each atom is taken straight to a nearby place of its kind in the reversed copy, so routes on which a group turns far, and most on which layers slide, aren't tried.", "Relaxed with its symmetry held, the reference has space group C2/m, and came out 257 meV per atom above the crystal.", "With its own axes and origin, it has a = 6.72 Å, b = 4.379 Å, c = 16.044 Å and beta = 101.97°, with Zn at 2a (0, 0, 0), Zn at 4i (0.3005, 0, 0.4367), Zn at 4i (0.4799, 0, 0.1563), Se at 4i (0.142, 0, 0.1819), Se at 4i (0.3697, 0, 0.6033) and S at 2b (0, 0.5, 0).", "The search found only far references, which take a large shear, or a shift of over 1.2 Å for some atom or 0.56 Å as a root mean square. A real crystal may well not switch by so long a route."]}, "run_times": {"this_property": ["The learned potential PET-OMat, screening of polarisation-switching paths (10 atoms, 3 paths): 18 s on 4 vCPUs (AMD EPYC).", "r²SCAN relaxation, 2 runs (10 atoms, 48 k-points): 25 s (4 steps) and 47 s (13 steps) on 4 vCPUs (Intel Xeon).", "r²SCAN relaxation (10 atoms, 162 k-points, 2 steps): 7 s on 16 vCPUs (AMD EPYC).", "r²SCAN single point with band energies (10 atoms, 48 k-points, bands at 89 k-points): 5 s on 16 vCPUs (AMD EPYC).", "r²SCAN single point with band energies, 4 runs (10 atoms, 48 k-points): from 18 s (bands at 10 k-points) to 21 s (bands at 17 k-points) on 4 vCPUs (Intel Xeon), summing to 77 s.", "r²SCAN single point with Berry-phase polarisation, 8 runs (10 atoms, 7×7×7 k-mesh): 9 to 42 s each on 16 vCPUs, summing to 3.6 min.", "r²SCAN single point with Berry-phase polarisation (10 atoms, 7×7×7 k-mesh): 36 s on 4 vCPUs (Intel Xeon).", "r²SCAN single point with Berry-phase polarisation, 2 runs (10 atoms, 7×7×7 k-mesh): 86 to 98 s each on 16 vCPUs (Intel Xeon).", "Together these used 2.1 vCPU-hours."]}}